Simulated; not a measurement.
{"material": "amorphous SiO₂/largely crystalline HfO₂ with an oxide layer of Sm", "family": "dipole layers between amorphous silica and largely crystalline hafnia", "design": {"dopant": "Sm", "codopant": null, "share": 50}, "added_cations_1e14_per_cm2": {"Sm": 7.26}, "method": "Learned potentials made this structure. NEP89 quenched the two films, and PET-MAD relaxed them, and then, with every mass set to 25 u, melted the middle of the stack at 5000 K, held it at 3200 K for 4.5 ps, cooled it to 1400 K in 9 ps and then to 100 K, and relaxed it. r²SCAN in our DFT code at 500 eV (PAW, Γ point, dipole correction) then relaxed it for up to 12 steps, towards 0.12 eV/Å. Atoms tagged 0 stayed where the potentials put them, and those tagged 2 moved as one body. The undoped stacks' and crystalline oxides' values were calculated beforehand in our DFT code, with the same PAW files. A threshold shift is the vacuum step of a blank, which is the same stack with a layer of HfO₂, less this stack's. The learned potential is poor for open 4f shells, so it melted Y in place of Sm, and only the DFT relaxation tells the two apart. There Sm is trivalent, with its 4f electrons held in the core, so their levels are left out of the gap.", "check_against_measurements": "This method missed its check: for six elements, differences between mean shifts were 0.32 V off, where 0.25 was allowed and predicting no change gives 0.44. That supports a large change's direction, and not its size. The other quantities are unchecked. No measured shift was compared for Sm.", "limits": "There is no silicon channel, gate metal or fixed charge, and the layer was put at the interface by hand. The potentials have no explicit long-range electrostatics. PET-MAD's energies favour large dipoles more than r²SCAN's do, so it probably exaggerates differences between layers. The slab's free faces can set its gap. The melt's height is fixed by an assumed volume for each oxide, which the added thickness mostly repeats.", "note": "This is one small glass. Its step scatters from glass to glass by 0.6 to 1.2 V, depending on the layer, so only the mean of many is a prediction. A state's shares are as our DFT code divides it among the atoms, and another division would give other shares.", "caution": "Some of these results are doubtful; see the notes after them.", "zero_of_the_shifts": "The blank only adds HfO₂ to HfO₂, which should shift nothing, yet its vacuum step lies 0.26 ± 0.05 V from that of the stack with no layer, for an unknown cause. So the zero of these shifts is unsure by about that much, and those from the blank were mostly more negative than the measured ones.", "threshold_shift_of_all_cells_V": {"mean": -0.612, "standard_error": 0.08, "cells": 127, "mean_from_the_stack_with_no_layer": -0.344}, "r2SCAN": {"vacuum_step_hafnia_less_silica_eV": -1.183, "slab_gap_eV": 4.046, "highest_filled_state_shares": {"Si": 0.0, "O": 0.94, "Hf": 0.02, "Sm": 0.03}, "lowest_empty_state_shares": {"Si": 0.0, "O": 0.4, "Hf": 0.6, "Sm": 0.01}, "threshold_shift_V": -0.749, "largest_force_left_eV_per_angstrom": 0.112, "dopants": {"Sm": {"effective_coordination_number": 5.6, "oxygen_bond_angstrom": 2.337, "share_of_its_oxygens_on_Si": 0.34, "share_of_its_oxygens_on_Hf": 0.72}}, "Si_O_Si_bridges": 44, "oxygens_on_one_Si": 8, "O_O_bonds": 0}, "structure_from_the_learned_potentials": {"cell_angstrom": [10.5, 10.5, 29.0], "elements": "Si O O O O Si Si O O O Si O Si O O Si Si O Si Si O O O O O O O Si O O Si O O O O O O O Si O Si Si O O Si O Si O O O O Si O O O O Si O O O Si O O Si O O Si O O Si Si Si O Hf Hf O O O O O O O O Hf O Hf O O O O O Hf O Hf O Hf O O O O O Hf Hf O O Hf Hf O O O O O Hf Hf O O O O Hf Hf O O O O Hf Hf O O O O Hf Hf O O Hf Hf O Hf Hf O O O Hf O Sm O O Sm O O Sm O O O O Sm O Sm Sm O O Sm Sm O", "tags": "00000101101101110010101010110010110000110110010101101101111000011010010022122212111111222121212112212111221211122211112212211211122222211221221111111111111111111111", "positions_angstrom": [[2.89, 8.423, 5.623], [7.888, 6.806, 5.971], [8.286, 2.009, 6.95], [9.665, 8.575, 5.475], [4.387, 8.602, 5.048], [8.059, 2.928, 14.586], [6.776, 9.222, 8.505], [4.157, 3.243, 9.703], [4.68, 0.719, 16.653], [8.072, 8.752, 7.641], [9.471, 10.34, 12.205], [0.23, 5.814, 10.272], [1.938, 3.24, 6.69], [7.348, 10.478, 9.344], [8.468, 6.462, 13.263], [9.181, 5.801, 9.79], [1.843, 8.073, 8.164], [3.144, 2.26, 6.211], [8.207, 7.423, 11.998], [1.388, 6.0, 6.165], [6.284, 2.031, 10.399], [4.971, 0.527, 5.458], [1.776, 8.829, 12.294], [1.742, 9.541, 5.266], [8.424, 4.678, 10.719], [8.966, 5.626, 8.16], [8.566, 7.173, 10.427], [9.166, 3.598, 11.695], [0.643, 9.047, 7.623], [0.4, 2.81, 6.386], [0.129, 1.507, 10.02], [2.182, 4.626, 5.927], [4.087, 8.024, 11.412], [8.341, 3.071, 12.967], [7.006, 9.18, 5.213], [5.868, 2.868, 5.902], [1.496, 6.551, 7.696], [10.315, 5.756, 5.868], [2.73, 8.885, 10.98], [6.051, 8.224, 9.561], [8.16, 8.385, 6.046], [6.87, 0.58, 10.777], [8.078, 0.562, 11.849], [10.125, 0.452, 5.995], [8.85, 5.644, 6.536], [1.619, 2.116, 10.365], [0.329, 9.528, 6.085], [2.076, 8.139, 9.719], [4.987, 1.571, 7.962], [9.464, 2.437, 10.594], [1.573, 6.218, 12.748], [9.874, 1.693, 6.967], [0.046, 0.167, 10.983], [3.06, 10.431, 10.838], [2.157, 7.042, 5.188], [5.752, 10.088, 11.39], [5.601, 8.498, 11.099], [2.349, 4.549, 10.833], [6.606, 7.68, 12.05], [5.635, 9.435, 7.378], [4.702, 1.822, 6.369], [6.578, 3.609, 8.264], [3.113, 8.473, 7.24], [1.086, 5.265, 11.588], [9.132, 8.752, 12.395], [1.97, 3.516, 8.275], [2.55, 3.369, 9.775], [10.328, 1.296, 8.452], [8.047, 4.34, 6.072], [5.522, 2.632, 9.09], [7.188, 3.207, 6.794], [5.518, 9.542, 5.764], [3.472, 2.144, 22.124], [10.471, 0.673, 23.518], [1.75, 7.5, 18.678], [6.967, 2.143, 22.129], [5.216, 4.631, 23.894], [5.222, 7.072, 23.945], [3.355, 10.08, 14.123], [5.223, 9.88, 23.891], [5.118, 0.736, 19.672], [9.043, 6.765, 16.285], [0.18, 8.888, 18.296], [3.53, 10.047, 19.877], [7.237, 0.857, 18.138], [5.125, 7.376, 17.75], [10.468, 4.671, 21.937], [10.466, 7.394, 22.132], [10.476, 9.922, 21.933], [5.218, 8.772, 20.278], [1.724, 9.877, 23.888], [6.573, 6.454, 14.662], [3.469, 4.672, 21.939], [3.553, 4.867, 19.649], [10.469, 2.146, 22.131], [6.87, 4.837, 19.857], [1.849, 0.727, 19.653], [3.469, 7.392, 22.135], [8.717, 4.631, 23.893], [6.267, 6.202, 16.666], [6.974, 7.39, 22.126], [0.007, 10.189, 19.805], [8.93, 7.836, 18.05], [8.16, 6.052, 18.917], [1.723, 1.819, 23.941], [3.472, 0.673, 23.516], [8.652, 2.164, 18.889], [8.715, 7.075, 23.952], [3.188, 9.036, 18.174], [8.726, 8.756, 20.087], [8.735, 3.664, 20.354], [3.475, 9.917, 21.934], [6.97, 5.924, 23.521], [8.718, 3.261, 22.42], [7.16, 3.549, 18.231], [4.772, 8.564, 16.182], [5.221, 3.559, 20.259], [5.313, 6.025, 19.503], [6.968, 0.675, 23.52], [8.719, 8.511, 22.417], [4.792, 6.49, 14.05], [1.717, 4.627, 23.893], [8.723, 9.884, 23.885], [0.054, 6.396, 18.429], [0.098, 4.886, 19.828], [1.719, 8.508, 22.417], [1.704, 8.398, 15.53], [3.464, 3.475, 18.187], [3.323, 6.356, 18.022], [5.217, 1.824, 23.947], [5.218, 3.263, 22.419], [5.222, 8.509, 22.418], [1.713, 7.069, 23.947], [6.97, 9.92, 21.936], [10.465, 5.923, 23.523], [6.909, 9.989, 19.752], [1.611, 3.544, 20.177], [1.72, 3.261, 22.417], [3.466, 5.922, 23.524], [1.866, 6.031, 20.103], [8.717, 1.824, 23.946], [6.97, 4.668, 21.938], [3.106, 9.945, 16.1], [8.697, 0.786, 20.294], [9.539, 8.104, 14.728], [10.163, 3.656, 18.225], [0.116, 4.094, 12.221], [8.529, 4.789, 16.869], [10.148, 1.05, 18.165], [9.401, 3.039, 15.573], [1.585, 2.32, 18.177], [1.691, 0.965, 16.316], [10.264, 0.241, 13.574], [1.721, 8.738, 20.342], [7.559, 1.431, 15.009], [2.923, 7.583, 13.842], [7.258, 4.303, 15.017], [6.646, 10.031, 16.068], [5.299, 2.208, 18.081], [7.253, 8.336, 14.749], [6.885, 8.651, 18.112], [2.081, 0.444, 12.677], [10.009, 0.846, 15.847], [8.974, 9.499, 16.356]]}, "structure_after_r2SCAN": {"cell_angstrom": [10.5, 10.5, 29.0], "elements": "Si O O O O Si Si O O O Si O Si O O Si Si O Si Si O O O O O O O Si O O Si O O O O O O O Si O Si Si O O Si O Si O O O O Si O O O O Si O O O Si O O Si O O Si O O Si Si Si O Hf Hf O O O O O O O O Hf O Hf O O O O O Hf O Hf O Hf O O O O O Hf Hf O O Hf Hf O O O O O Hf Hf O O O O Hf Hf O O O O Hf Hf O O O O Hf Hf O O Hf Hf O Hf Hf O O O Hf O Sm O O Sm O O Sm O O O O Sm O Sm Sm O O Sm Sm O", "tags": "00000101101101110010101010110010110000110110010101101101111000011010010022122212111111222121212112212111221211122211112212211211122222211221221111111111111111111111", "positions_angstrom": [[2.89, 8.423, 5.623], [7.888, 6.806, 5.971], [8.286, 2.009, 6.95], [9.665, 8.575, 5.475], [4.387, 8.602, 5.048], [8.05, 3.135, 14.402], [6.776, 9.222, 8.505], [4.164, 3.352, 9.668], [4.662, 0.915, 16.442], [8.072, 8.752, 7.641], [9.459, 10.428, 12.062], [0.21, 5.943, 10.267], [1.938, 3.24, 6.69], [7.324, 10.489, 9.34], [8.608, 6.537, 13.074], [9.177, 5.899, 9.744], [1.843, 8.073, 8.164], [3.144, 2.26, 6.211], [8.218, 7.496, 11.852], [1.388, 6.0, 6.165], [6.199, 2.032, 10.399], [4.971, 0.527, 5.458], [1.735, 8.955, 12.259], [1.742, 9.541, 5.266], [8.399, 4.796, 10.657], [8.966, 5.626, 8.16], [8.524, 7.285, 10.266], [9.17, 3.727, 11.595], [0.643, 9.047, 7.623], [0.4, 2.81, 6.386], [0.167, 1.616, 9.979], [2.182, 4.626, 5.927], [4.052, 8.081, 11.427], [8.27, 3.184, 12.788], [7.006, 9.18, 5.213], [5.868, 2.868, 5.902], [1.496, 6.551, 7.696], [10.315, 5.756, 5.868], [2.696, 8.947, 10.958], [5.992, 8.251, 9.54], [8.16, 8.385, 6.046], [6.84, 0.606, 10.762], [8.087, 0.705, 11.779], [10.125, 0.452, 5.995], [8.85, 5.644, 6.536], [1.654, 2.204, 10.384], [0.329, 9.528, 6.085], [2.073, 8.139, 9.72], [4.987, 1.571, 7.962], [9.516, 2.587, 10.491], [1.533, 6.345, 12.743], [9.874, 1.693, 6.967], [0.057, 0.266, 10.892], [3.08, 10.469, 10.728], [2.157, 7.042, 5.188], [5.803, 10.068, 11.438], [5.576, 8.498, 11.084], [2.333, 4.67, 10.8], [6.596, 7.609, 11.958], [5.635, 9.435, 7.378], [4.702, 1.822, 6.369], [6.578, 3.609, 8.264], [3.113, 8.473, 7.24], [1.071, 5.391, 11.57], [9.106, 8.856, 12.151], [1.97, 3.516, 8.275], [2.559, 3.467, 9.772], [10.328, 1.296, 8.452], [8.047, 4.34, 6.072], [5.499, 2.659, 9.076], [7.188, 3.207, 6.794], [5.518, 9.542, 5.764], [3.56, 2.503, 21.859], [10.56, 1.032, 23.252], [1.817, 7.809, 18.393], [7.056, 2.502, 21.863], [5.305, 4.99, 23.628], [5.311, 7.431, 23.679], [3.479, 10.184, 13.954], [5.312, 10.239, 23.625], [5.208, 1.061, 19.408], [9.152, 7.058, 16.042], [0.265, 9.209, 18.033], [3.632, 10.365, 19.618], [7.371, 1.145, 17.911], [5.216, 7.62, 17.51], [10.557, 5.03, 21.672], [10.554, 7.754, 21.866], [10.565, 10.282, 21.667], [5.306, 9.104, 20.028], [1.813, 10.237, 23.623], [6.677, 6.602, 14.438], [3.557, 5.031, 21.673], [3.632, 5.206, 19.402], [10.558, 2.505, 21.865], [6.965, 5.175, 19.607], [1.968, 1.047, 19.359], [3.558, 7.752, 21.869], [8.806, 4.99, 23.627], [6.388, 6.452, 16.463], [7.062, 7.75, 21.86], [0.119, 10.499, 19.55], [8.996, 8.171, 17.771], [8.241, 6.403, 18.706], [1.812, 2.178, 23.675], [3.561, 1.032, 23.25], [8.75, 2.458, 18.699], [8.804, 7.434, 23.686], [3.296, 9.315, 17.928], [8.809, 9.112, 19.795], [8.838, 4.019, 20.103], [3.564, 10.276, 21.668], [7.058, 6.284, 23.256], [8.806, 3.62, 22.154], [7.277, 3.862, 18.032], [4.73, 8.669, 15.856], [5.298, 3.91, 20.002], [5.392, 6.36, 19.254], [7.057, 1.034, 23.254], [8.808, 8.87, 22.151], [4.896, 6.44, 13.87], [1.806, 4.986, 23.627], [8.812, 10.243, 23.619], [0.136, 6.688, 18.143], [0.198, 5.215, 19.575], [1.808, 8.868, 22.151], [1.671, 8.603, 15.442], [3.576, 3.885, 17.896], [3.392, 6.653, 17.765], [5.306, 2.183, 23.682], [5.307, 3.622, 22.154], [5.311, 8.868, 22.152], [1.802, 7.429, 23.681], [7.059, 10.28, 21.67], [10.553, 6.282, 23.257], [6.986, 10.306, 19.491], [1.727, 3.896, 19.919], [1.809, 3.62, 22.152], [3.555, 6.282, 23.259], [1.939, 6.383, 19.848], [8.806, 2.183, 23.681], [7.059, 5.028, 21.672], [3.133, 10.158, 15.918], [8.804, 1.127, 20.106], [9.871, 8.27, 14.431], [10.275, 3.945, 17.996], [0.103, 4.208, 12.183], [8.694, 5.057, 16.639], [10.235, 1.34, 17.959], [9.458, 3.257, 15.272], [1.713, 2.654, 17.831], [1.757, 1.201, 15.942], [10.244, 0.257, 13.443], [1.804, 9.076, 20.068], [7.512, 1.678, 14.854], [3.094, 7.69, 13.813], [7.272, 4.505, 14.823], [6.658, 10.181, 15.722], [5.407, 2.552, 17.758], [7.329, 8.486, 14.422], [6.901, 8.939, 17.856], [2.111, 0.656, 12.602], [10.015, 1.047, 15.666], [8.977, 9.659, 16.15]]}, "notes_on_the_results": {"known_limit": "Where our DFT code holds a lanthanide's 4f shell in the core, it uses pslibrary's PAW files with an added f projector. That projector was set by agreement with VASP, so a repeat in VASP isn't wholly independent. "}, "run_times": ["melt and quench of 2 cells with the learned potential PET-MAD, 64 runs (164 atoms): 2,172 to 5,386 s each on 4 vCPUs (AMD EPYC, Intel Xeon).", "r²SCAN relaxation in our DFT code, 128 runs (164 atoms): 154 to 1,190 s each on 16 vCPUs (AMD EPYC, Intel Xeon).", "HSE06 single point in our DFT code, 4 runs (164 atoms): 457 to 624 s each on 16 vCPUs (AMD EPYC)."]}